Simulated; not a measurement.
{"formula": "La2MnIr4Si3", "space_group": "P-4m2", "property": "altermagnetism and spin splitting", "method": {"name": "r²SCAN", "program": "dft", "known_error": "Its classing of a given order agreed with a second analysis for all 137 antiferromagnets in our tests, so it is as sure as the calculated order and structure."}, "notes": ["In the calculated order, spins are opposed in all of the Mn–Mn pairs at 4.18 Å and in none at 5.91 Å. The real crystal's pattern can be another.", "The values leave out spin–orbit coupling.", "The remaining notes are on the crystal's structure and ground state.", "r²SCAN can give a metal moments that are too large, or that the real one lacks, and can choose the wrong order."], "structure": {"cell": {"a": 4.177, "c": 10.203}, "sites": [["La", "2g", 0, 0.5, 0.2488], ["Mn", "1a", 0, 0, 0], ["Ir", "1c", 0.5, 0.5, 0.5], ["Ir", "1d", 0, 0, 0.5], ["Ir", "2g", 0, 0.5, 0.866], ["Si", "1b", 0.5, 0.5, 0], ["Si", "2g", 0, 0.5, 0.6242]], "relaxed_in": "r²SCAN", "starting_structure": "a calculated one from the Alexandria database"}, "values": {"is_altermagnet": false, "largest_spin_moment_within_a_sphere_μB": 3.53}, "ground_state": {"method": "r²SCAN", "program": "dft", "energy_above_hull_meV_per_atom": 0, "magnetic_order": "antiferromagnetic"}, "notes_on_the_results": {"notes": ["It isn't an altermagnet, since a translation takes one spin's atoms to the other's, which makes the two spins' bands the same at every k-point. None of the orders that were searched is one."]}}